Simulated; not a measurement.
{"formula": "C15H18N2O2", "space_group": "P1", "property": "orbital make-up of the electronic states", "method": {"name": "r²SCAN+rVV10, with Löwdin's projections of the states", "program": "our DFT code", "known_error": "In our tests on 61 crystals, our DFT code and VASP agreed within 0.05 eV on a centre and 1 point on a share nine times in ten, but another choice of orbitals often changes a share by 10 to 60% of itself, and typically moves a centre by 0.1 eV, or by 0.3 for an early metal's d and 0.7 for a metal's p."}, "notes": ["Our DFT code projects the states on free atoms' orbitals, made orthogonal by Löwdin's method, and our own script averages over energy, so counts and shares are approximate.", "A shell's centre is the mean energy of the middle 80% of its filled states, over all its element's atoms, and its marks are the means around their 10% and 90% points. Its count includes its share of the bonds, so a formally empty shell has one too.", "Energies are from the valence-band top, and states are counted down to −12 eV. A shell may have gaps between its marks, so its centre is a mean and needn't be a level. Weight in a distant band can pull a mark far out, and the centre too.", "The shares of the highest filled and the lowest empty state are means over any states that are degenerate with them. Those within 0.3 eV can differ, since a flatter band nearby can outweigh that state.", "The rest of the states lies in shells that aren't named, such as most elements' outer s, or in no orbital, as between the atoms.", "The remaining notes are on the crystal's structure and ground state.", "In a crystal of molecules, the gap in r²SCAN+rVV10 was typically 35 to 45% narrower than by G₀W₀ in our tests."], "caution": "Some of these results are doubtful; see the notes after them.", "structure": {"cell": {"a": 6.179, "b": 9.42, "c": 11.984, "alpha": 71.82, "beta": 76.97, "gamma": 79.6}, "sites": [["C", "1a", 0, 0, 0], ["C", "1a", -0.0063, 0.6775, 0.3374], ["C", "1a", -0.0002, 0.7884, 0.2339], ["C", "1a", 0.0609, 0.1346, 0.2952], ["C", "1a", 0.0821, 0.5593, 0.9933], ["C", "1a", 0.1277, 0.6347, 0.8706], ["C", "1a", 0.1581, 0.5543, 0.5183], ["C", "1a", 0.1799, 0.5894, 0.3938], ["C", "1a", 0.2065, 0.9532, 0.0569], ["C", "1a", 0.221, 0.0884, 0.4769], ["C", "1a", 0.2528, 0.3341, 0.1424], ["C", "1a", 0.2603, 0.4595, 0.0487], ["C", "1a", 0.2679, 0.0735, 0.3492], ["C", "1a", 0.3306, 0.4698, 0.5757], ["C", "1a", 0.3765, 0.5317, 0.3295], ["C", "1a", 0.3471, 0.0423, 0.6692], ["C", "1a", 0.4168, 0.024, 0.5437], ["C", "1a", 0.468, 0.2648, 0.1833], ["C", "1a", 0.4976, 0.8596, 0.5481], ["C", "1a", 0.5257, 0.4144, 0.5105], ["C", "1a", 0.546, 0.4438, 0.3877], ["C", "1a", 0.7032, 0.6849, 0.0003], ["C", "1a", 0.7468, 0.7519, 0.8779], ["C", "1a", 0.7565, 0.1619, 0.784], ["C", "1a", 0.7739, 0.4023, 0.8264], ["C", "1a", 0.7748, 0.2329, 0.8789], ["C", "1a", 0.7859, 0.8559, 0.1917], ["C", "1a", 0.8681, 0.5893, 0.0577], ["C", "1a", 0.9609, 0.728, 0.8132], ["C", "1a", 0.984, 0.1687, 0.9344], ["H", "1a", 0.0252, 0.9362, 0.9341], ["H", "1a", 0.0046, 0.596, 0.5691], ["H", "1a", 0.1341, 0.187, 0.8655], ["H", "1a", 0.0743, 0.0304, 0.5255], ["H", "1a", 0.1765, 0.208, 0.4729], ["H", "1a", 0.2951, 0.6167, 0.8205], ["H", "1a", 0.2135, 0.9737, 0.7211], ["H", "1a", 0.3378, 0.8251, 0.2008], ["H", "1a", 0.2865, 0.1594, 0.6666], ["H", "1a", 0.2984, 0.9537, 0.3541], ["H", "1a", 0.312, 0.4459, 0.6718], ["H", "1a", 0.3937, 0.5525, 0.2339], ["H", "1a", 0.3608, 0.7898, 0.5888], ["H", "1a", 0.4294, 0.4861, 0.0093], ["H", "1a", 0.4876, 0.0083, 0.7165], ["H", "1a", 0.5563, 0.0901, 0.4974], ["H", "1a", 0.5657, 0.8441, 0.4598], ["H", "1a", 0.5391, 0.7077, 0.0514], ["H", "1a", 0.6148, 0.1033, 0.3039], ["H", "1a", 0.6294, 0.8158, 0.6018], ["H", "1a", 0.597, 0.2043, 0.7538], ["H", "1a", 0.6146, 0.8235, 0.834], ["H", "1a", 0.6268, 0.2138, 0.9494], ["H", "1a", 0.6274, 0.4525, 0.7844], ["H", "1a", 0.6597, 0.3469, 0.5553], ["H", "1a", 0.6948, 0.3969, 0.3372], ["H", "1a", 0.6496, -0.0078, 0.0554], ["H", "1a", 0.7631, 0.0397, 0.8174], ["H", "1a", 0.7732, 0.4555, 0.8951], ["H", "1a", 0.8261, 0.6554, 0.3847], ["H", "1a", 0.8318, 0.54, 0.1534], ["H", "1a", 0.8914, 0.1892, 0.7068], ["H", "1a", 0.9226, 0.4284, 0.7577], ["H", "1a", 0.915, 0.2945, 0.1702], ["H", "1a", 0.9899, 0.2298, 0.9974], ["H", "1a", 0.9972, 0.7821, 0.7179], ["O", "1a", 0.3819, 0.0064, 0.004], ["O", "1a", 0.6043, 0.8155, 0.2519], ["O", "1a", 0.644, 0.3206, 0.1317], ["O", "1a", 0.8922, 0.0699, 0.3386], ["N", "1a", 0.0636, 0.262, 0.2025], ["N", "1a", 0.1935, 0.8496, 0.1653], ["N", "1a", 0.4631, 0.1432, 0.2775], ["N", "1a", 0.7978, 0.9618, 0.0864]], "relaxed_in": "r²SCAN+rVV10", "starting_structure": "a measured one from the Crystallography Open Database"}, "values": {"filled_shells": {"C 2p": {"electrons_per_atom": 2.8, "centre_eV": -4.88, "lower_mark_eV": -9.3, "upper_mark_eV": -1.5}, "H 1s": {"electrons_per_atom": 0.7, "centre_eV": -5.31, "lower_mark_eV": -9.7, "upper_mark_eV": -2.5}, "O 2p": {"electrons_per_atom": 4.7, "centre_eV": -3.27, "lower_mark_eV": -6.8, "upper_mark_eV": -0.9}, "N 2p": {"electrons_per_atom": 3.7, "centre_eV": -5.87, "lower_mark_eV": -10.6, "upper_mark_eV": -0.8}}, "shares_within_0.3_eV_of_the_valence_band_top_percent": {"C 2p": 70, "N 2p": 16, "O 2p": 11, "H 1s": 1, "the rest": 1}, "shares_within_0.3_eV_of_the_conduction_band_bottom_percent": {"C 2p": 78, "O 2p": 8, "N 2p": 7, "H 1s": 2, "the rest": 4}, "shares_of_the_highest_filled_state_percent": {"C 2p": 71, "N 2p": 16, "O 2p": 10, "H 1s": 1, "the rest": 1}, "shares_of_the_lowest_empty_state_percent": {"C 2p": 78, "N 2p": 8, "O 2p": 7, "H 1s": 2, "the rest": 5}}, "ground_state": {"method": "r²SCAN+rVV10", "program": "our DFT code", "energy_above_hull_meV_per_atom": 137, "magnetic_order": "none"}, "notes_on_the_results": {"notes": ["What a shell has below the lowest energy that is counted, as in the 2s bands of N, O and F, is left out, so its count can be short. That limit may run through a band here, so the marks and centres of N 2p may depend on it.", "The remaining notes are on the crystal's structure and ground state.", "Its volume ends 8% smaller than in the measured structure from which it began. The calculation leaves out thermal and zero-point expansion."]}, "run_times": {"this_property": ["Our DFT code, r²SCAN+rVV10 single point with density of states (74 atoms, 45 k-points, 350-point k-mesh for the density of states): 5.5 min on 16 vCPUs (AMD EPYC)."]}}